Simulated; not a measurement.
{"formula": "CaCoO3", "space_group": "Pnma", "property": "magnetic ground state among collinear orders", "method": {"name": "r²SCAN+U (U = 2.3 eV on Co)", "program": "dft", "known_error": "On oxides and halides with a U in our tests, it told rightly whether a magnet has a net moment or is an antiferromagnet in 158 of 184, missed measured ordered moments by 0.3 μB on average, and gave an order to 10 of 11 that really have none."}, "notes": ["The moments are spins alone, and a site's is that within a sphere whose radius is about 0.4 of its atom's shortest bond.", "A label such as O1 counts that element's sites, in the structure's order."], "caution": "Some of these results are doubtful; see the notes after them.", "values": {"magnetic_order": "antiferromagnetic", "kind_of_order_is_decided_in_this_method": true, "net_moment_μB_per_formula_unit": 0.0, "site_moments_μB": {"Co": [2.27, -2.27], "O1": [0.06, -0.06], "O2": [0.15, -0.15]}, "list_of_orders": [{"order": "the ground state's order (spins opposed in none of the Co–Co pairs at 3.76 Å, half at 3.78 Å and none at 5.24 Å)", "energy_meV_per_magnetic_atom": -4.5}, {"order": "spins opposed in none of the Co–Co pairs at 3.76 Å, half at 3.78 Å and all at 5.24 Å", "energy_meV_per_magnetic_atom": -0.4}, {"order": "parallel spins", "energy_meV_per_magnetic_atom": 0}, {"order": "spins opposed in half of the Co–Co pairs at 3.76 Å, half at 3.78 Å and none at 5.24 Å", "energy_meV_per_magnetic_atom": 7.4}, {"order": "spins opposed in all of the Co–Co pairs at 3.76 Å, all at 3.78 Å and none at 5.24 Å", "energy_meV_per_magnetic_atom": 87}]}, "structure": {"cell": {"a": 5.526, "b": 7.442, "c": 5.244}, "sites": [["Ca", "4c", 0.0601, 0.25, 0.4907], ["Co", "4a", 0, 0, 0], ["O", "4c", 0.4768, 0.25, 0.584], ["O", "8d", 0.1851, 0.5382, 0.7271]], "relaxed_in": "r²SCAN+U (U = 2.3 eV on Co)", "starting_structure": "a calculated one from the Open Quantum Materials Database"}, "ground_state": {"method": "r²SCAN+U", "program": "dft", "energy_above_hull_meV_per_atom": 102}, "notes_on_the_results": {"notes": ["By their coarse meshes of k-points, the list's energies can be several meV off.", "Spins are parallel out to 3.72 Å, and opposed in half of the Co–Co pairs at 3.81 Å and in none at 5.24 Å. The spins form (100) layers 2.8 Å apart, two up and two down. The pairs that O bridges at over 140° are Co–O–Co at 3.72 Å (152°), all parallel; and Co–O–Co at 3.81 Å (154°), half opposed.", "This is the lowest state found from 17 collinear starts. The list's distances and energies, per Co, are from rougher runs with fewer k-points, on the structure relaxed from parallel spins. With the two compared states relaxed and with the full k-points, this state lies 18.7 meV per Co below parallel spins. The list leaves out further states, from +10.8 up.", "In its magnetic order, a distortion shifts atoms by up to 0.04 Å, which is averaged out in the structure that is given. Before that averaging, Co has 6 O at 1.78 to 2.16 Å.", "The electrons with a U may settle in several states, and this is the lowest that a search found in this cell.", "The crystal comes out as a metal with its U, which suits insulators: a U favours moments, and an order of charges or orbitals that would open a gap can be missed."]}}